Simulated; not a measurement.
{"formula": "Sr2PdSn8", "space_group": "P4/mmm", "property": "optical response and colour of a metal", "method": {"name": "r²SCAN", "program": "dft", "known_error": "In our tests on 21 metals, its reflectance near 633 nm missed the measured one by 4 percentage points in the median, but by 19 to 28 in copper, TiN and AuAl₂, and in an earlier test by 38 in VN."}, "notes": ["The spectrum is that of independent particles, without local fields or spin–orbit coupling. The free electrons' damping isn't calculated, but taken as 0.1 eV. The transitions between bands are smeared by 0.1 eV, and their lifetimes, which would smooth peaks and dips, are left out.", "A reflectance is a flat surface's at normal incidence, and the colour is that of its mirror reflection in daylight. They and ε are means over polarisations. The film is free-standing and has that mean ε, and the sunlight is AM1.5G. The sphere is far smaller than the wavelength, and a value for a range is a mean over photon energy.", "The lowest plasmon is taken as the first energy at which ε₁ rises through zero with an ε₂ under 2, or under 5 if that zero is sharp. The strongest peak of energy loss can lie far higher. Over 8 eV ε₁ often grazes zero, so the plasmon can be many eV wide, and another zero could have counted. Its energy hasn't been tested against measurement.", "The remaining notes are on the crystal's structure and ground state.", "r²SCAN puts grey tin, the reference for Sn, about 0.1 eV per atom too far below white tin, the metal (against the real difference in Mehl et al., arXiv:2010.07168). So a metal's formation energy can be about 0.1 eV too high for each Sn atom, as our fit to measured intermetallics also finds, with a wide scatter. That changes its energy above the hull only where elemental Sn is a competing phase."], "structure": {"cell": {"a": 4.836, "c": 12.653}, "sites": [["Sr", "2g", 0, 0, 0.3089], ["Pd", "1a", 0, 0, 0], ["Sn", "2e", 0, 0.5, 0.5], ["Sn", "2h", 0.5, 0.5, 0.3082], ["Sn", "4i", 0, 0.5, 0.1201]], "relaxed_in": "r²SCAN", "starting_structure": "a calculated one from the Alexandria database"}, "values": {"unscreened_plasma_energy_of_free_electrons_eV": 4.05, "polarisation_of_plasmon_and_onset": "none, as they are those of the mean ε", "lowest_plasmon_eV": 12.88, "interband_onset_eV": null, "reflectance_percent": {"450 nm": 73, "550 nm": 78, "633 nm": 77, "650 nm": 78}, "permittivity_at_633_nm": {"ε1": -23, "ε2": 22}, "interband_ε2": {"0.5 eV": 141, "0.75 eV": 108, "1 eV": 84, "1.25 eV": 61, "1.5 eV": 38, "2 eV": 21, "3 eV": 8.5, "5 eV": 5.0}, "plasmonic_quality_−ε1/ε2_at_633_nm": 1.1, "colour_CIELAB": {"L*": 90, "a*": -1, "b*": 3, "C*": 3}, "sunlight_absorbed_by_an_opaque_piece_percent": 22, "daylight_through_a_10_nm_film_percent": 19, "width_of_hyperbolic_range_eV": 0.0, "absorption_of_a_small_sphere_in_water_um2_per_um3": {"400 to 700 nm": 12, "700 to 1350 nm": 2.1}, "mean_interband_ε2_from_800_to_2500_nm": 84}, "ground_state": {"method": "r²SCAN", "program": "dft", "energy_above_hull_meV_per_atom": 105, "magnetic_order": "none"}, "notes_on_the_results": {"notes": ["The free electrons' plasma energy is 4.05 eV (4.0 across c and 4.1 along c). With the transitions between bands, the lowest plasmon lies at 12.88 eV, where the mean ε₁ rises through zero and ε₂, with the free electrons' part, is 0.39.", "The mean ε₂ of the transitions between bands is already over 1 at 0.3 eV, the lowest energy that is looked at, so no onset is given. A clear window, in which it stays under 1 just above the plasmon, is looked for only where the plasmon lies under 5 eV.", "At 633 nm, depending on the polarisation, it reflects 76% across c and 80% along c, a contrast of 3 points by the unrounded values.", "The absorption of a small sphere of it in water has no strong, clear peak between 0.5 and 5 eV, but rises to 106 μm² per μm³ by 5 eV. The sphere's plasmon needs ε₁ near −3.5 and a small ε₂.", "From 0.49 eV to 0.98 eV, ε₁ is negative for one polarisation and positive for another. But to count as hyperbolic it has to be larger in size than ε₂ in both, and no such range is 0.05 eV wide. Within that stretch it comes nearest at 0.80 eV, where ε is −60 + 105i across c and 26 + 100i along c."]}, "run_times": {"this_property": ["r²SCAN single point with independent-particle optics (11 atoms, 196 k-points, 98-point k-mesh for the optics, 173 bands, k·p interpolation between the k-points): 2.9 min on 4 vCPUs (AMD EPYC)."]}}